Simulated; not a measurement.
{"formula": "ScAu2", "space_group": "I4/mmm", "property": "an error bar on a formation energy", "method": {"name": "BEEF-vdW's ensemble, starting from the crystal as relaxed in r²SCAN", "program": "VASP 6.6.1", "settings": {"compare": "elements"}, "run_in": "BEEF-vdW", "as_run": ["Energies in BEEF-vdW, by VASP. Each spread is one standard deviation over its ensemble of functionals, with the structures and densities held.", "The crystal was relaxed again in BEEF-vdW, without spin, as its ground state had no moments, and its volume grew by 4.6%."], "by_quantity": ["formation energy: BEEF-vdW, with its ensemble's spread"], "in_general": "The crystal, its elements and competing phases are relaxed in BEEF-vdW, which has an ensemble of variants (Wellendorff et al., 2012). All variants are GGAs with the same dispersion, so their spread misses shared errors. Of our 124 nonmagnetic compounds, 65% had a measured enthalpy within one spread. BEEF-vdW's formation enthalpies averaged 0.18 eV per atom too shallow for insulators, 0.12 for carbides, nitrides and borides, and about right for intermetallics. VASP gives the energies, their parts, forces and stresses, and ASE makes the ensemble's members from the parts. Our own scripts step the structures to their minima, take differences between phases, and work out the members' spread and shares."}, "notes": ["Energies in BEEF-vdW, by VASP. Each spread is one standard deviation over its ensemble of functionals, with the structures and densities held.", "It wasn't set against any competing phase."], "values": {"formation_energy_in_BEEF-vdW_in_eV_per_atom": -0.774, "spread_of_the_formation_energy_over_BEEF-vdW's_ensemble_in_eV_per_atom": 0.137}, "structure": {"cell": {"a": 3.542, "c": 8.757}, "sites": [["Sc", "2a", 0, 0, 0], ["Au", "4e", 0, 0, 0.3368]], "relaxed_in": "r²SCAN", "starting_structure": "a calculated one from the Materials Project"}, "notes_on_the_results": {"notes": ["The crystal was relaxed again in BEEF-vdW, without spin, as its ground state had no moments, and its volume grew by 4.6%.", "Formation energy: −0.774 eV per atom, with a spread of 0.137, from hcp Sc (space group P6_3/mmc, ferromagnetic in BEEF-vdW, unlike the real metal) and fcc Au (space group Fm-3m)."], "on_the_method": {"uncertainty_of_the_calculation": {"formation energy": "0.14 eV per atom"}}}, "run_times": {"this_calculation": ["VASP, BEEF-vdW single point (3 atoms, 75 k-points, light settings): 16 s on 16 vCPUs (AMD EPYC).", "The learned potential PET-OMat, finite-difference Hessian to precondition DFT's relaxation, 2 runs (3 atoms): 8 to 10 s each on 4 vCPUs (AMD EPYC).", "VASP, BEEF-vdW relaxation, 2 runs (3 atoms): 87 s (400 k-points, 4 steps) and 2.8 min (1,944 k-points, 3 steps) on 16 vCPUs (AMD EPYC).", "VASP, BEEF-vdW single point with its error ensemble, 3 runs: from 13 s (1 atom, 18×18×18 k-mesh) to 95 s (2 atoms, 2,560 k-points, spin-polarised) on 16 vCPUs (AMD EPYC), summing to 3.0 min.", "Together these used 2.0 vCPU-hours."]}}